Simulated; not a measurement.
{"formula": "K2NiF5", "space_group": "P4/mmm", "property": "magnetic ground state among collinear orders", "method": {"name": "r²SCAN+U (U = 2.4 eV on Ni)", "program": "dft", "known_error": "On oxides and halides with a U in our tests, it told rightly whether a magnet has a net moment or is an antiferromagnet in 158 of 184, missed measured ordered moments by 0.3 μB on average, and gave an order to 10 of 11 that really have none. Its competing phases and elements may have used any of our builds. Put on one zero, their energies agreed within 0.13 meV per atom in nine of ten, but about one magnetic run in fifty ended in another state."}, "notes": ["The moments are spins alone, and a site's is that within a sphere whose radius is about 0.4 of its atom's shortest bond.", "In our tests on five chlorides and bromides, the gap in r²SCAN with a U was up to 1.5 eV too narrow. We have tested no fluoride, whose gap may be several eV too narrow."], "caution": "Some of these results are doubtful; see the notes after them.", "values": {"magnetic_order": "antiferromagnetic", "kind_of_order_is_decided_in_this_method": true, "net_moment_μB_per_formula_unit": 0.0, "site_moments_μB": {"Ni": [0.91, -0.91]}, "list_of_orders": [{"order": "the ground state's order (spins opposed in all of the Ni–Ni pairs at 3.96 Å and all at 5.71 Å)", "energy_meV_per_magnetic_atom": -80}, {"order": "spins opposed in all of the Ni–Ni pairs at 3.96 Å and half at 5.71 Å", "energy_meV_per_magnetic_atom": -79}, {"order": "spins opposed in all of the Ni–Ni pairs at 3.96 Å and none at 5.71 Å", "energy_meV_per_magnetic_atom": -79}, {"order": "spins opposed in none of the Ni–Ni pairs at 3.96 Å and all at 5.71 Å", "energy_meV_per_magnetic_atom": -0.2}, {"order": "parallel spins", "energy_meV_per_magnetic_atom": 0}]}, "structure": {"cell": {"a": 5.714, "c": 3.937}, "sites": [["K", "2e", 0, 0.5, 0.5], ["Ni", "1a", 0, 0, 0], ["F", "1b", 0, 0, 0.5], ["F", "4j", 0.2246, 0.2246, 0]], "relaxed_in": "r²SCAN+U (U = 2.4 eV on Ni)", "starting_structure": "a calculated one, made by putting other elements into a structure from the Materials Project or the Crystallography Open Database and relaxing it with the learned potential PET-OMat"}, "ground_state": {"method": "r²SCAN+U", "program": "dft", "energy_above_hull_meV_per_atom": 1}, "notes_on_the_results": {"notes": ["By their coarse meshes of k-points, the list's energies can be several meV off.", "Spins are opposed in all of the Ni–Ni pairs at 3.94 Å. The spins form alternating (111) layers, 2.8 Å apart. The pairs that F bridges at over 140° are Ni–F–Ni at 3.94 Å (180°), all opposed.", "This is the lowest state found from seven collinear starts. The list's distances and energies, per Ni, are from rougher runs with fewer k-points, on the structure relaxed from parallel spins. With the two compared states relaxed and with the full k-points, this state lies 81 meV per Ni below parallel spins. The list leaves out further states, from −0.1 up.", "The electrons with a U may settle in several states, and this is the lowest that a search found in this cell. A run that starts from free atoms' orbitals, with high parallel spins, ends instead in another insulating state with moments of 2.2 μB. That lies 52 meV per atom above the lowest state that a search of the orbitals finds, with both on a starting guess that a learned potential had relaxed and DFT hadn't."]}}